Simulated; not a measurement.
{"formula": "Nb2MnNi9", "space_group": "P4/mmm", "property": "relaxed structure and formation energy", "method": {"name": "r²SCAN", "program": "dft", "known_error": "On magnetic metals in our tests, it missed measured formation enthalpies by 0.08 eV per atom and volumes by 2% on average. Its competing phases and elements may have used any of our builds. Put on one zero, their energies agreed within 0.13 meV per atom in nine of ten, but about one magnetic run in fifty ended in another state."}, "notes": ["A learned potential took the relaxation's first steps, and DFT finished it. No distortion of lower symmetry was looked for, except any that an order of spins or orbitals brings, so the crystal may be unstable against one.", "The hull is built from a list of measured and predicted phases of these elements, in the same method. Most of those were relaxed by a learned potential and then loosely by DFT, which in a few left the potential's cell as it was.", "In our tests the cohesive energies of 22 transition metals missed by 0.4 eV per atom on average, and a compound carries its elements' errors in proportion.", "The states at the Fermi level are averaged over about 0.1 eV.", "A label such as Ni1 counts that element's sites, in the structure's order.", "The formation energy is relative to bcc Nb, antiferromagnetic δ-Mn (lower in r²SCAN than its usual form) and ferromagnetic fcc Ni.", "Our list of phases has no other structure of this formula, so none was compared.", "r²SCAN can give a metal moments that are too large, or that the real one lacks, and can choose the wrong order."], "caution": "Some of these results are doubtful; see the notes after them.", "structure": {"cell": {"a": 3.622, "c": 10.801}, "sites": [["Nb", "2g", 0, 0, 0.3257], ["Mn", "1a", 0, 0, 0], ["Ni", "1c", 0.5, 0.5, 0], ["Ni", "2e", 0, 0.5, 0.5], ["Ni", "2h", 0.5, 0.5, 0.3351], ["Ni", "4i", 0, 0.5, 0.1655]], "relaxed_in": "r²SCAN", "before_relaxation": {"source": "a calculated one from the Alexandria database", "space_group": "P4/mmm", "cell": {"a": 3.655, "c": 10.942}, "sites": [["Nb", "2g", 0, 0, 0.3256], ["Mn", "1a", 0, 0, 0], ["Ni", "1c", 0.5, 0.5, 0], ["Ni", "2e", 0, 0.5, 0.5], ["Ni", "2h", 0.5, 0.5, 0.3347], ["Ni", "4i", 0, 0.5, 0.1642]]}}, "values": {"formation_energy_eV_per_atom": -0.22, "energy_above_hull_meV_per_atom": 36, "cohesive_energy_eV_per_atom": 5.05, "band_gap_eV": 0.0, "states_at_fermi_level_per_eV_per_atom": 0.26, "unenhanced_sommerfeld_coefficient_mJ_per_K2_per_mol_of_atoms": 0.61, "density_g_per_cm3": 9.01, "volume_Å3_per_atom": 11.81, "magnetic_order": "antiferromagnetic", "kind_of_order_is_decided_in_this_method": false, "net_moment_μB_per_formula_unit": 0.0, "dimensions_of_bonding": 3, "is_polar": false, "nearest_neighbours_Å": {"Nb–Ni": 2.5, "Mn–Ni": 2.54, "Ni–Ni": 2.54}, "neighbours": {"Nb": "12 Ni (4 at 2.50, 4 at 2.56 and 4 at 2.61 Å) [cuboctahedron]", "Mn": "12 Ni (8 at 2.54 and 4 at 2.56 Å) [cuboctahedron]", "Ni1": "8 Ni at 2.54 Å and 4 Mn at 2.56 Å [cuboctahedron]", "Ni2": "8 Ni (4 at 2.54 and 4 at 2.56 Å) and 4 Nb at 2.61 Å [cuboctahedron]", "Ni3": "8 Ni (4 at 2.54 and 4 at 2.58 Å) and 4 Nb at 2.56 Å [cuboctahedron]", "Ni4": "2 Nb at 2.50 Å, 2 Mn at 2.54 Å and 8 Ni (2 at 2.54, 4 at 2.56 and 2 at 2.58 Å) [cuboctahedron]"}, "shortest_distances_of_other_pairs_Å": {"Nb–Mn": 3.52, "Nb–Nb": 3.62, "Mn–Mn": 3.62}, "lowest_mixture_of_other_formulas": [{"formula": "NbNi3", "space_group": "Pmmn", "share_of_atoms": 0.667, "formation_energy_eV_per_atom": -0.281, "structure_is_from": "the Materials Project"}, {"formula": "MnNi3", "space_group": "Pm-3m", "share_of_atoms": 0.333, "formation_energy_eV_per_atom": -0.203, "structure_is_from": "the Materials Project"}], "energy_above_that_mixture_meV_per_atom": 36}, "notes_on_the_results": {"notes": ["The magnetic order is undecided, since the lowest states are too close to rank with confidence."]}, "run_times": {"relaxation_and_ground_state": ["The learned potential PET-OMat, first guess at the structure, which DFT may not use (12 atoms): 8 s on 4 vCPUs (Intel Xeon).", "r²SCAN single point, 5 runs (12 atoms, spin-polarised): from 15 s (100 k-points) to 32 s (384 k-points, light settings) on 4 vCPUs, summing to 1.8 min.", "r²SCAN single point, 9 runs (spin-polarised): from 11 s (24 atoms, 162 k-points, light settings) to 65 s (48 atoms, 96 k-points, light settings) on 16 vCPUs, summing to 4.2 min.", "r²SCAN relaxation (12 atoms, 256 k-points, spin-polarised, 6 steps): 12 s on 16 vCPUs (AMD EPYC).", "r²SCAN single point with band energies (24 atoms, 392 k-points, bands at 100 k-points, spin-polarised): 62 s on 16 vCPUs (Intel Xeon).", "Together these used 95 vCPU-minutes."]}}